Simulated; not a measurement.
{"formula": "Zn5Se4S", "space_group": "R3m", "property": "Seebeck coefficient against doping and temperature", "of": {"carriers": "holes"}, "method": {"name": "Boltzmann equation at a constant relaxation time, on r²SCAN's bands with spin–orbit coupling", "program": "The DFT code and BoltzTraP2 26.3.1", "known_error": "In our only tests with gaps over 1 eV in r²SCAN, on three oxides and TiCoSb, whose gaps reach 2.2 eV, it fell short of all 14 measured coefficients, typically by a third. Our checks add no k-points between the lines that a note describes, so a value can occasionally be off by several times what they show, above all where many bands cross near an edge, as in a supercell."}, "notes": ["Each mass is that of one parabolic band with as many holes and the same conductivity or Seebeck coefficient.", "The values without an axis are for grains of all orientations side by side.", "While one sign of carrier conducts, the coefficient depends on how the relaxation time changes with energy, and not on its length. The second set of values has scattering in proportion to the density of states, which in doped crystals missed measurements by more, nearly always falling short, and sometimes had the wrong sign.", "Doping only moves the Fermi level in the static crystal's bands, which is crude at 10²¹ per cm³. Phonon drag and polarons are left out, and whether the crystal can be so doped or so heated isn't calculated.", "The remaining notes are on the crystal's structure and ground state.", "The gap in r²SCAN is typically 20 to 30% too narrow, by our tests."], "values": {"net_doping_per_cm3": [1e+18, 1e+19, 1e+20, 1e+21], "seebeck_coefficient_microvolt_per_K": {"300 K": [442, 252, 107, 44], "600 K": [566, 370, 195, 88], "900 K": [647, 450, 264, 128]}, "seebeck_coefficient_with_scattering_by_density_of_states_microvolt_per_K": {"300 K": [364, 177, 52, 18], "600 K": [479, 284, 115, 36], "900 K": [550, 353, 171, 59]}, "seebeck_coefficient_by_axis_microvolt_per_K": {"a": {"300 K": [439, 249, 102, 42], "600 K": [561, 365, 191, 83], "900 K": [641, 444, 259, 123]}, "c": {"300 K": [485, 302, 161, 60], "600 K": [619, 422, 233, 117], "900 K": [696, 498, 306, 160]}}, "conductivity_over_relaxation_time_1e18_per_ohm_m_s": {"300 K": [0.041, 0.39, 3.0, 22], "600 K": [0.03, 0.3, 2.7, 22], "900 K": [0.026, 0.26, 2.5, 21]}, "conductivity_over_relaxation_time_by_axis_1e18_per_ohm_m_s": {"a": {"300 K": [0.059, 0.55, 4.1, 29], "600 K": [0.042, 0.41, 3.6, 28], "900 K": [0.035, 0.35, 3.3, 27]}, "c": {"300 K": [0.0068, 0.066, 0.77, 7.9], "600 K": [0.0077, 0.078, 0.82, 8.8], "900 K": [0.0084, 0.084, 0.86, 9.6]}}, "undoped_seebeck_coefficient_microvolt_per_K": {"900 K": -741}, "undoped_seebeck_coefficient_with_scattering_by_density_of_states_microvolt_per_K": {"900 K": -998}, "undoped_seebeck_coefficient_by_axis_microvolt_per_K": {"a": {"900 K": -650}, "c": {"900 K": -954}}, "undoped_conductivity_over_relaxation_time_1e18_per_ohm_m_s": {"900 K": 6.3e-05}, "undoped_conductivity_over_relaxation_time_by_axis_1e18_per_ohm_m_s": {"a": {"900 K": 6.7e-05}, "c": {"900 K": 5.7e-05}}, "undoped_carriers_of_each_sign_per_cm3": {"900 K": 340000000000000.0}, "fermi_level_below_the_valence_band_top_eV": {"300 K": [-0.07, -0.01, 0.09, 0.31], "600 K": [-0.21, -0.09, 0.05, 0.3], "900 K": [-0.37, -0.19, 0.0, 0.27]}, "conductivity_mass_in_electron_masses": {"300 K": [0.68, 0.72, 0.94, 1.3], "600 K": [0.93, 0.94, 1.0, 1.3], "900 K": [1.1, 1.1, 1.1, 1.3]}, "seebeck_mass_in_electron_masses": {"300 K": [0.67, 0.69, 0.84, 1.5], "600 K": [0.88, 0.89, 0.99, 1.5], "900 K": [1.1, 1.1, 1.2, 1.6]}, "highest_power_factor_over_relaxation_time_1e10_W_per_m_K2_s": {"300 K": 4.3, "600 K": 17, "900 K": 35}, "doping_at_that_power_factor_per_cm3": {"300 K": 8e+20, "600 K": 1e+21, "900 K": 1e+21}, "seebeck_coefficient_at_that_power_factor_microvolt_per_K": {"300 K": 50, "600 K": 88, "900 K": 128}, "with_a_coefficient_of_at_least_100_microvolt_per_K": {"highest_power_factor_over_relaxation_time_1e10_W_per_m_K2_s": {"300 K": 3.4, "600 K": 15}, "doping_at_that_power_factor_per_cm3": {"300 K": 1e+20, "600 K": 7e+20}, "seebeck_coefficient_at_that_power_factor_microvolt_per_K": {"300 K": 101, "600 K": 101}}, "gap_of_these_bands_eV": 1.78}, "structure": {"cell": {"a": 3.967, "c": 48.6}, "sites": [["Zn", "3a", 0, 0, 0], ["Zn", "3a", 0, 0, 0.1978], ["Zn", "3a", 0, 0, 0.3956], ["Zn", "3a", 0, 0, 0.5988], ["Zn", "3a", 0, 0, 0.7968], ["Se", "3a", 0, 0, 0.1474], ["Se", "3a", 0, 0, 0.5484], ["Se", "3a", 0, 0, 0.7464], ["Se", "3a", 0, 0, 0.9495], ["S", "3a", 0, 0, 0.3476]], "relaxed_in": "r²SCAN", "starting_structure": "a calculated one from the Materials Project"}, "ground_state": {"method": "r²SCAN", "program": "dft", "energy_above_hull_meV_per_atom": 8, "magnetic_order": "none"}, "notes_on_the_results": {"notes": ["The bands have a gap of 1.78 eV, against a gap of 1.89 eV without spin–orbit coupling.", "The sums count the calculated bands' states within 1.2 eV of the band edges, with BoltzTraP2's limit on the Fermi function's argument (fd._FD_XMAX) set to 60. For the second set, our script finds the mean squared velocity at each energy in bins of 0.005 meV, on up to eight randomly shifted k-meshes.", "BoltzTraP2 interpolated the bands from 267 k-points that symmetry leaves distinct, and misses further points near the edges by about 1 meV. The crystal's lattice planes lie up to 16.2 Å apart, so each k-point near a band edge was put on a line of 16 across the zone, at right angles to those planes. As a check, the sums were repeated with lines of half as many, and with a Fourier series that is smoother from one line to the next, each time with other random shifts. That changes the given tables of Seebeck coefficients and conductivities by 3% or less, with a coefficient's size taken as at least 86 μV/K and at most 500.", "The undoped values hang on the gap, and the coefficient above all on the assumption that electrons and holes have the same relaxation time. At 900 K they hold only for a perfect crystal, since a real one's defects can outnumber so few carriers. At 300 and 600 K so few carriers cross the gap that they aren't given.", "The highest power factor is sought among the dopings of 10¹⁷ to 10²¹ per cm³ that give the coefficient the carriers' own sign, and leave the Fermi level within 0.5 eV of the gap. At 600 and 900 K it is still rising at one of those limits. At 300 and 600 K its coefficient is under 100 μV/K in size, so the carriers' own conduction of heat would leave a poor thermoelectric."]}, "run_times": {"this_property": ["r²SCAN+SOC single point with band energies, 4 runs (10 atoms, 49 k-points): from 17 s (bands at 24 k-points) to 3.9 min (bands at 195 k-points) on 16 vCPUs, summing to 5.0 min.", "r²SCAN+SOC single point with band energies (10 atoms, 49 k-points, bands at 3 k-points): 28 s on 4 vCPUs (AMD EPYC).", "BoltzTraP2, band interpolation and Boltzmann transport, 3 runs (10 atoms, 24 bands): from 44 s to 56 s (both of those: 267 irreducible k-points) on 4 vCPUs (AMD EPYC), summing to 2.5 min.", "Together these used 91 vCPU-minutes."]}}